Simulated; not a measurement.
{"formula": "CoO", "space_group": "R-3m", "property": "the elastic constants, and the bulk, shear and Young's moduli", "method": {"name": "small strains, starting from the crystal as relaxed in optB86b-vdW", "program": "VASP 6.6.1", "run_in": "optB86b-vdW", "as_run": ["VASP strained the relaxed crystal, in optB86b-vdW."], "by_quantity": ["bulk modulus: optB86b-vdW, Hill's mean"], "in_general": "The cell is strained slightly along each independent direction, its atoms are relaxed, and the elastic constants are read from the stresses, in the ground state's own method and magnetic order. The moduli are Hill's means for a dense polycrystal at 0 K. They say how a perfect crystal gives at first, and nothing of when it yields or breaks. Our DFT code, VASP or ABINIT gives the forces and stresses, and our own scripts fit the constants to them. Outside our DFT code they also relax the atoms, and they correct VASP's stress for its cutoff.", "caveats": ["The ground state's runs didn't search the filling of the open d or f shell, so a state of lower energy, perhaps with a gap, may have been missed."]}, "notes": ["VASP strained the relaxed crystal, in optB86b-vdW."], "values": {"bulk_modulus_in_GPa": 206, "shear_modulus_in_GPa": 82, "Young's_modulus_in_GPa": 218}, "structure": {"cell": {"a": 2.789, "c": 8.003}, "sites": [["Co", "3a", 0, 0, 0], ["O", "3b", 0, 0, 0.5]], "relaxed_in": "optB86b-vdW", "starting_structure": "a measured one from the Crystallography Open Database"}, "notes_on_the_results": {"notes": ["Elastic constants in GPa (atoms relaxed under strains of about 2%, x along a and y in the plane of a and b): C₁₁ = 275, C₁₂ = 118, C₁₃ = 188, C₃₃ = 402, C₄₄ = 103, C₁₄ = −27.7.", "A polycrystal, by Hill's mean: bulk modulus 206 GPa, shear modulus 82.4 GPa, Young's modulus 218 GPa, Poisson's ratio 0.32."]}, "run_times": {"this_calculation": ["The learned potential PET-OMat, finite-difference Hessian to precondition DFT's relaxation, 5 runs (4 atoms): 1 s each on 4 vCPUs, summing to 5 s.", "VASP, optB86b-vdW relaxation in a fixed cell for the elastic constants, 5 runs (4 atoms, 26×26×26 k-mesh, spin-polarised, 1 step): 8.1 min to 1.9 h each on 16 vCPUs (AMD EPYC), summing to 5.7 h.", "Together these used 91 vCPU-hours."]}}